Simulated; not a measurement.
{"formula": "Sr5Bi2Sb2", "space_group": "Cmce", "property": "band gap", "method": {"name": "HSE06, without phonons or spin–orbit coupling, but for the values that name the coupling", "program": "dft", "known_error": "In our tests on 27 semiconductors to which it gave under 1 eV, HSE06 missed the measured gap by 0.2 eV on average."}, "notes": ["HSE06's band edges were sought on its k-mesh, at points where the ground state's bands lie at or near their edges, and where its own levels pointed to a narrower gap. So a place that symmetry doesn't fix is usually taken from those bands, and is only rough.", "The change that spin–orbit coupling makes to the gap is from HSE06 made self-consistent with it.", "The gap with the coupling is the one to compare with measurement.", "In our tests on 16 gaps under 4 eV, HSE06 with the coupling was 0.2 eV narrower than measured on average, and it can be 1 eV narrower in an ionic crystal.", "Coordinates of k are in the reciprocal axes of the conventional cell."], "caution": "Some of these results are doubtful; see the notes after them.", "values": {"band_gap_eV": 0.31, "gap_type": "indirect", "valence_top_at": "zone-boundary point k = (1, 0, 0)", "conduction_bottom_at": "near k = (0, 0, 0.46)", "least_direct_gap_eV": 0.76, "least_direct_gap_at": "near k = (0, 0.26, 0.18)", "band_gap_with_spin_orbit_eV": 0.15, "least_direct_gap_with_spin_orbit_eV": 0.43}, "structure": {"cell": {"a": 17.157, "b": 8.697, "c": 8.717}, "sites": [["Sr", "4a", 0, 0, 0], ["Sr", "16g", 0.1443, 0.1685, 0.3347], ["Bi", "8d", 0.199, 0, 0], ["Sb", "8f", 0, 0.1178, 0.6181]], "relaxed_in": "r²SCAN+rVV10", "starting_structure": "a calculated one from the Alexandria database"}, "ground_state": {"method": "r²SCAN+rVV10", "program": "dft", "energy_above_hull_meV_per_atom": 8, "band_gap_eV": 0.07, "band_gap_with_spin_orbit_eV": 0.0, "magnetic_order": "none"}, "notes_on_the_results": {"notes": ["In so narrow a gap the coupling may have inverted the bands, which this calculation doesn't check.", "The remaining notes are on the crystal's structure and ground state.", "Spin–orbit coupling takes the ground state's density of states at the Fermi level from 0.00 to 0.25 per eV per atom."]}, "run_times": {"this_property": ["HSE06 single point with band energies, 3 runs (18 atoms, 3×3×3 k-mesh): from 42 s (bands at 9 k-points) to 76 s (bands at 20 k-points) on 32 vCPUs (Intel Xeon), summing to 3.2 min.", "HSE06 single point with band energies, 3 runs (18 atoms, 6 k-points): from 21 s (bands at 8 k-points) to 2.1 min (bands at 14 k-points) on 16 vCPUs, summing to 3.2 min.", "HSE06+SOC single point with band energies, 5 runs (18 atoms, 3×3×3 k-mesh): from 21 min (bands at 3 k-points) to 1.7 h (bands at 21 k-points) on 8 vCPUs (Intel Xeon), summing to 5.8 h.", "Together these used 49 vCPU-hours."]}}